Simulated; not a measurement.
{"material": "amorphous Ba₀.₆Sc₀.₄O₁.₂ on GaN", "family": "amorphous insulators on GaN and silicon carbide", "design": {"channel": "GaN", "host": "Ba", "guest": "Sc", "share": 0.4, "nitrogen": 0}, "what": "one cell of amorphous Ba₀.₆Sc₀.₄O₁.₂", "formula": "Ba27Sc18O54", "method": "Quenched from the melt with the learned potential PET-MAD, which also gave the vibrations, and relaxed with its cell in r²SCAN (our DFT code). The gap with vibrations is from one snapshot, so its difference from the gap at rest is noisy. A gap is at Γ. It passes over one filled level for every 20 anions, and up to as many empty ones that are spread over fewer than ten atoms. Our DFT code is version 0.2.0, and VASP is version 6.6.1, in our patched build r10. PET-MAD gives forces in two ways, as the gradient of its energy and by a quicker direct prediction, which needn't agree with it. This cell was quenched with the gradient, and the glasses in the method's own check against measurements with the direct forces. The optical permittivity is from r²SCAN in VASP.", "check_against_measurements": {"summary": "Barriers for holes were compared with 18 photoemission values from three groups, mostly of simple oxides on GaN. A change of insulator within one group's values was 0.63 eV off, against 1.03 eV for predicting no change, but among the metal oxides alone it was hardly better than predicting no change. Barriers for electrons failed the same check (1.6 eV off, no better than no change), and oxynitrides, the interface's own dipole and the other properties are unchecked.", "properties": {"barrier for holes": {"bar": "missed, with an error in a change of 0.63 eV, where 0.5 was allowed and predicting no change gives 1.03", "least_change_taken_as_resolved": "0.65 eV"}}, "failed": {"barrier for electrons": "an error in a change of 1.63 eV, against a bar of 0.50 and 1.60 for predicting no change"}}, "known_limit": "Against 12 measured cases on GaN and SiC, ten of this method's conduction edges were within about 0.8 eV, as often high as low. MgO's was about 3 eV too low, and that of an oxide of Al and Ti 1.5 eV too high. So a change in the barrier for electrons between insulators was no better than predicting none.", "caveats": ["By our own rule, a cell is partly crystallised if its cations' strongest Bragg peak is over half a perfect crystal's. Glassy ones have 0.15 to 0.4 of it, and some lie between.", "The hybrid's gaps of these glasses can miss those of real films by about 2 eV either way. Silica's is 9.9 eV against a measured 8.9 (Afanas'ev and Stesmans, 2000), and MgO's barriers on GaN are 2.3 eV for holes and 0.1 for electrons, against a measured 1.2 and 2.8 (Supardan and colleagues, 2019)."], "quench_ps": 13.8, "partly_crystallised": false, "density_g_cm3": 4.687, "optical_permittivity_zz": 3.581, "gap_ev": {"r2scan": 3.164, "hse06": 4.077, "dielectric_dependent_pbe0": 5.052, "dielectric_dependent_pbe0_with_vibrations": 4.723}, "cations": {"Ba": {"anions_around": 5.778, "median_bond_angstrom": 2.722}, "Sc": {"anions_around": 4.722, "median_bond_angstrom": 2.036}}, "largest_force_left_ev_angstrom": 0.028, "structure_from_learned_potential": {"lattice_angstrom": [[12.49, 0.0, 0.0], [0.0, 12.49, 0.0], [0.0, 0.0, 12.49]], "sites_fractional": [["Sc", 0.4895, 0.9112, 0.7779], ["Sc", 0.2286, 0.3973, 0.3662], ["O", 0.8902, 0.5945, 0.7862], ["Ba", 0.103, 0.0862, 0.1038], ["Ba", 0.3604, 0.908, 0.3375], ["O", 0.171, 0.2778, 0.2745], ["Sc", 0.0076, 0.2165, 0.7888], ["Ba", 0.3206, 0.5239, 0.0792], ["O", 0.4766, 0.3989, 0.1332], ["O", 0.1182, 0.4428, 0.0895], ["Ba", 0.1417, 0.1746, 0.5403], ["O", 0.0462, 0.7474, 0.2072], ["Sc", 0.8913, 0.2609, 0.9887], ["Ba", 0.5451, 0.7576, 0.1417], ["O", 0.3763, 0.5433, 0.8616], ["O", 0.4489, 0.9722, 0.9187], ["O", 0.9108, 0.8401, 0.7954], ["Sc", 0.7652, 0.9252, 0.2732], ["O", 0.5851, 0.1687, 0.1368], ["O", 0.8505, 0.8188, 0.3599], ["Ba", 0.4769, 0.26, 0.4758], ["Ba", 0.926, 0.8032, 0.017], ["Sc", 0.0731, 0.5915, 0.1678], ["O", 0.4365, 0.8643, 0.5495], ["O", 0.9499, 0.719, 0.559], ["O", 0.9419, 0.1262, 0.9048], ["O", 0.8115, 0.9543, 0.556], ["O", 0.1125, 0.8989, 0.0012], ["Ba", 0.2413, 0.7647, 0.5893], ["O", 0.1658, 0.6576, 0.0481], ["Sc", 0.3421, 0.9988, 0.6008], ["O", 0.7727, 0.8857, 0.1215], ["Ba", 0.8116, 0.0295, 0.7463], ["O", 0.4738, 0.9741, 0.1548], ["Ba", 0.839, 0.6379, 0.2601], ["Ba", 0.7944, 0.41, 0.7438], ["Ba", 0.0523, 0.5308, 0.9111], ["Sc", 0.0498, 0.3574, 0.1991], ["O", 0.5949, 0.6781, 0.9495], ["Ba", 0.7319, 0.2803, 0.2198], ["O", 0.477, 0.7473, 0.7508], ["O", 0.9771, 0.4786, 0.2782], ["Sc", 0.3621, 0.9695, 0.05], ["Ba", 0.7338, 0.5375, 0.022], ["Ba", 0.5624, 0.3129, 0.9545], ["Ba", 0.2956, 0.7398, 0.8796], ["O", 0.4293, 0.6197, 0.2489], ["O", 0.6696, 0.7447, 0.5537], ["O", 0.9275, 0.2005, 0.6578], ["O", 0.1432, 0.1498, 0.7551], ["O", 0.6495, 0.1921, 0.58], ["O", 0.3252, 0.1566, 0.584], ["O", 0.758, 0.331, 0.0228], ["O", 0.2906, 0.1156, 0.0367], ["O", 0.2098, 0.9616, 0.5141], ["O", 0.3834, 0.4247, 0.3674], ["Ba", 0.3813, 0.2226, 0.1904], ["Ba", 0.1001, 0.9479, 0.8045], ["O", 0.1707, 0.39, 0.5122], ["O", 0.4701, 0.1019, 0.357], ["Ba", 0.0707, 0.8602, 0.3739], ["O", 0.4662, 0.2884, 0.7512], ["O", 0.6464, 0.9162, 0.8046], ["O", 0.1222, 0.7083, 0.7617], ["Sc", 0.5239, 0.4769, 0.2612], ["Sc", 0.1766, 0.8115, 0.1196], ["Sc", 0.5265, 0.5881, 0.8318], ["O", 0.9599, 0.3478, 0.871], ["Sc", 0.5059, 0.7117, 0.5948], ["Sc", 0.9707, 0.7132, 0.7205], ["O", 0.4904, 0.043, 0.6848], ["O", 0.5524, 0.5642, 0.6638], ["O", 0.3015, 0.9284, 0.7417], ["O", 0.6368, 0.4753, 0.8585], ["O", 0.6144, 0.8977, 0.3064], ["O", 0.8304, 0.4252, 0.5357], ["O", 0.7351, 0.0828, 0.3067], ["Ba", 0.6104, 0.9771, 0.5092], ["Ba", 0.8181, 0.2165, 0.4918], ["O", 0.6674, 0.1671, 0.8408], ["O", 0.6561, 0.5677, 0.2196], ["Sc", 0.5757, 0.0557, 0.2517], ["O", 0.1965, 0.5357, 0.2919], ["Ba", 0.0043, 0.5101, 0.4891], ["O", 0.9311, 0.6039, 0.0736], ["Ba", 0.6667, 0.5215, 0.4906], ["Ba", 0.6442, 0.017, 0.9903], ["Sc", 0.8187, 0.8066, 0.5149], ["Ba", 0.3659, 0.4527, 0.6677], ["O", 0.9547, 0.2472, 0.1333], ["O", 0.3858, 0.6264, 0.5226], ["O", 0.192, 0.9419, 0.2183], ["O", 0.2413, 0.7457, 0.3861], ["Ba", 0.3293, 0.1446, 0.8228], ["Sc", 0.325, 0.6135, 0.3665], ["O", 0.3334, 0.8108, 0.0714], ["Sc", 0.5731, 0.1775, 0.7169], ["Ba", 0.7146, 0.7348, 0.7804], ["O", 0.611, 0.3778, 0.3584]]}, "structure_after_r2scan": {"lattice_angstrom": [[12.553, 0.078, 0.426], [0.078, 12.554, 0.547], [0.426, 0.547, 12.137]], "sites_fractional": [["Sc", 0.452, 0.9333, 0.7437], ["Sc", 0.2582, 0.3625, 0.4144], ["O", 0.8815, 0.6253, 0.8281], ["Ba", 0.091, 0.0672, 0.118], ["Ba", 0.3613, 0.8568, 0.3351], ["O", 0.1638, 0.2617, 0.3127], ["Sc", 0.0205, 0.2431, 0.7573], ["Ba", 0.3213, 0.5089, 0.1004], ["O", 0.4694, 0.3745, 0.168], ["O", 0.1292, 0.4307, 0.1013], ["Ba", 0.1189, 0.1476, 0.507], ["O", 0.0489, 0.7135, 0.2377], ["Sc", 0.9114, 0.2679, 0.9802], ["Ba", 0.5437, 0.7439, 0.1309], ["O", 0.3816, 0.5364, 0.8764], ["O", 0.4501, 0.9983, 0.9014], ["O", 0.9086, 0.8664, 0.8013], ["Sc", 0.746, 0.8833, 0.2585], ["O", 0.5801, 0.1508, 0.1311], ["O", 0.8335, 0.7819, 0.3543], ["Ba", 0.508, 0.2632, 0.4897], ["Ba", 0.9207, 0.7818, 0.0158], ["Sc", 0.0679, 0.5711, 0.1762], ["O", 0.4434, 0.8911, 0.5672], ["O", 0.9556, 0.7156, 0.5749], ["O", 0.9557, 0.1458, 0.8854], ["O", 0.8378, 0.9318, 0.5455], ["O", 0.0909, 0.8928, 0.0222], ["Ba", 0.249, 0.7887, 0.6051], ["O", 0.1647, 0.6507, 0.0565], ["Sc", 0.3677, 0.0456, 0.5169], ["O", 0.7499, 0.8573, 0.1013], ["Ba", 0.8277, 0.0613, 0.7129], ["O", 0.4511, 0.9724, 0.1577], ["Ba", 0.8268, 0.5873, 0.2866], ["Ba", 0.8091, 0.4597, 0.7357], ["Ba", 0.0644, 0.5336, 0.9153], ["Sc", 0.058, 0.3363, 0.2172], ["O", 0.6003, 0.6797, 0.9428], ["Ba", 0.7271, 0.2448, 0.2087], ["O", 0.4793, 0.7655, 0.762], ["O", 0.9816, 0.4488, 0.2987], ["Sc", 0.3558, 0.9686, 0.0392], ["Ba", 0.7449, 0.5378, 0.0108], ["Ba", 0.5695, 0.3086, 0.9464], ["Ba", 0.2917, 0.7355, 0.8886], ["O", 0.424, 0.6075, 0.2531], ["O", 0.6684, 0.7572, 0.5723], ["O", 0.9371, 0.2355, 0.629], ["O", 0.1442, 0.1553, 0.7188], ["O", 0.6783, 0.179, 0.5829], ["O", 0.3142, 0.2041, 0.4716], ["O", 0.7701, 0.3253, 0.0127], ["O", 0.2745, 0.1086, 0.0375], ["O", 0.232, 0.9714, 0.4921], ["O", 0.4081, 0.4402, 0.4245], ["Ba", 0.3635, 0.1913, 0.2105], ["Ba", 0.0939, 0.9648, 0.8199], ["O", 0.1913, 0.4099, 0.5498], ["O", 0.4732, 0.0704, 0.3794], ["Ba", 0.0566, 0.839, 0.3878], ["O", 0.4779, 0.2797, 0.7397], ["O", 0.621, 0.9763, 0.7378], ["O", 0.1142, 0.7199, 0.7769], ["Sc", 0.5284, 0.4678, 0.2685], ["Sc", 0.1672, 0.7967, 0.131], ["Sc", 0.5276, 0.5933, 0.8336], ["O", 0.9791, 0.3658, 0.8527], ["Sc", 0.5074, 0.7382, 0.602], ["Sc", 0.9665, 0.735, 0.7359], ["O", 0.4466, 0.0839, 0.6491], ["O", 0.531, 0.5776, 0.667], ["O", 0.2908, 0.9235, 0.7718], ["O", 0.6398, 0.4805, 0.8532], ["O", 0.5935, 0.8653, 0.2996], ["O", 0.8061, 0.4934, 0.5211], ["O", 0.7244, 0.0388, 0.2808], ["Ba", 0.6414, 0.9841, 0.5089], ["Ba", 0.822, 0.3106, 0.4724], ["O", 0.6743, 0.1663, 0.8411], ["O", 0.6473, 0.567, 0.2046], ["Sc", 0.564, 0.0271, 0.2494], ["O", 0.2163, 0.4986, 0.3184], ["Ba", 0.0573, 0.5446, 0.4717], ["O", 0.9354, 0.5834, 0.091], ["Ba", 0.6207, 0.5564, 0.4824], ["Ba", 0.6356, 0.0147, 0.9802], ["Sc", 0.8223, 0.7856, 0.5173], ["Ba", 0.37, 0.4525, 0.6794], ["O", 0.9625, 0.2415, 0.1357], ["O", 0.4123, 0.6718, 0.4995], ["O", 0.1836, 0.916, 0.2318], ["O", 0.2075, 0.7022, 0.4267], ["Ba", 0.3181, 0.1541, 0.8126], ["Sc", 0.3276, 0.5911, 0.3882], ["O", 0.325, 0.8109, 0.0708], ["Sc", 0.582, 0.1506, 0.7198], ["Ba", 0.7009, 0.7912, 0.7884], ["O", 0.6398, 0.3783, 0.3608]]}, "run_times": ["r²SCAN and HSE06 on the channel's crystal in our DFT code (4 atoms): 11 s on 16 vCPUs (Intel Xeon).", "melt and quench of the insulator on the channel with PET-MAD, 10 runs (276 atoms): 1,122 to 2,822 s each on 16 vCPUs (AMD EPYC).", "r²SCAN relaxation of the stack in our DFT code, 10 runs (366 atoms): 577 to 1,699 s each on 16 vCPUs (AMD EPYC, Intel Xeon).", "melt, quench and vibrations of the glass with PET-MAD, on its energy's gradient, 6 runs (99 atoms): 2,239 to 3,742 s each on 4 vCPUs (AMD EPYC, Intel Xeon).", "r²SCAN relaxation of the glass in our DFT code, 6 runs (99 atoms): 154 to 739 s each on 16 vCPUs (AMD EPYC).", "levels of the glass in our DFT code, once with HSE06 and twice with dielectric-dependent PBE0, 6 runs (99 atoms): 382 to 682 s each on 16 vCPUs (AMD EPYC, Intel Xeon)."]}